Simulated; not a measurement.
{"formula": "LaPdAg2", "space_group": "Cmcm", "property": "relaxed structure and formation energy", "method": {"name": "r²SCAN", "program": "dft", "known_error": "On alloys and other crystals with few anions or none in our tests, it missed measured formation enthalpies by 0.05 eV per atom and volumes by 1.5% on average. Its competing phases and elements may have used one too. Put on one zero, their energies agreed within 0.13 meV per atom in nine of ten, but about one magnetic run in fifty ended in another state."}, "notes": ["A learned potential took the relaxation's first steps, and DFT finished it. No distortion of lower symmetry was looked for, except any that an order of spins or orbitals brings, so the crystal may be unstable against one.", "The hull is built from a list of measured and predicted phases of these elements, in the same method. Most of those were relaxed by a learned potential and then loosely by DFT, which in a few left the potential's cell as it was.", "In our tests the cohesive energies of 22 transition metals missed by 0.4 eV per atom on average, and a compound carries its elements' errors in proportion.", "The states at the Fermi level are averaged over about 0.1 eV.", "The formation energy is relative to double hcp La, fcc Pd (ferromagnetic in r²SCAN, unlike the real metal; the moments lower that metal by about 10 meV per Pd atom) and fcc Ag.", "Our list of phases has no other structure of this formula, so none was compared."], "values": {"formation_energy_eV_per_atom": -0.469, "energy_above_hull_meV_per_atom": 8, "cohesive_energy_eV_per_atom": 3.91, "band_gap_eV": 0.0, "states_at_fermi_level_per_eV_per_atom": 0.39, "unenhanced_sommerfeld_coefficient_mJ_per_K2_per_mol_of_atoms": 0.92, "density_g_per_cm3": 8.87, "volume_Å3_per_atom": 21.58, "magnetic_order": "none", "dimensions_of_bonding": 3, "is_polar": false, "nearest_neighbours_Å": {"Pd–Ag": 2.8, "La–Pd": 2.89}, "neighbours": {"La": "3 Pd (1 at 2.89 and 2 at 3.09 Å) and 10 Ag (2 at 3.27, 4 at 3.30 and 4 at 3.42 Å)", "Pd": "6 Ag (4 at 2.80 and 2 at 2.81 Å) and 3 La (1 at 2.89 and 2 at 3.09 Å)", "Ag": "3 Pd (2 at 2.80 and 1 at 2.81 Å), 4 Ag (1 at 2.85, 1 at 2.99 and 2 at 3.32 Å) and 5 La (1 at 3.27, 2 at 3.30 and 2 at 3.42 Å)"}, "lowest_mixture_of_other_formulas": [{"formula": "LaPdAg", "space_group": "Pnma", "share_of_atoms": 0.75, "formation_energy_eV_per_atom": -0.636, "structure_is_by_analogy": true}, {"formula": "Ag", "share_of_atoms": 0.25}], "energy_above_that_mixture_meV_per_atom": 8}, "structure": {"cell": {"a": 4.466, "b": 10.046, "c": 7.696}, "sites": [["La", "4c", 0, 0.0753, 0.25], ["Pd", "4c", 0, 0.7877, 0.25], ["Ag", "8f", 0, 0.3646, 0.0557]], "relaxed_in": "r²SCAN", "before_relaxation": {"source": "a calculated one from the Open Quantum Materials Database", "space_group": "Cmcm", "cell": {"a": 4.479, "b": 10.054, "c": 7.744}, "sites": [["La", "4c", 0, 0.0739, 0.25], ["Pd", "4c", 0, 0.7846, 0.25], ["Ag", "8f", 0, 0.3647, 0.057]]}}, "notes_on_the_results": {"notes": ["The relaxed crystal is itself among the listed phases, one from OQMD.", "No lower state came from starting with parallel or opposed spins."]}, "run_times": {"relaxation_and_ground_state": ["The learned potential PET-MAD, first guess at the structure, which DFT may not use (8 atoms): 11 s on 4 vCPUs (Intel Xeon).", "r²SCAN single point, 8 runs (8 atoms): from 13 s (240 k-points, light settings) to 34 s (240 k-points, spin-polarised, light settings) on 4 vCPUs (AMD EPYC), summing to 2.9 min.", "r²SCAN single point, 4 runs (16 atoms, spin-polarised, light settings): from 12 s (120 k-points) to 20 s (128 k-points) on 16 vCPUs (AMD EPYC), summing to 64 s.", "r²SCAN relaxation, 2 runs (8 atoms): 12 s (240 k-points, 6 steps) and 19 s (540 k-points, 5 steps) on 16 vCPUs (AMD EPYC).", "r²SCAN single point with band energies (8 atoms, 320 k-points, bands at 244 k-points): 16 s on 16 vCPUs (AMD EPYC).", "Together these used 42 vCPU-minutes."]}}